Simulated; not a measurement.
{"fragment": "CH3C(CH3)C(CH3)CH3", "formula": "C6H12", "face": "CsCl-type RuSi(110)", "about": "Part of a network of reactions for the thermal atomic layer deposition of RuSi on itself. The slab was cut from the crystal at rev-vdW-DF2's lattice (a = 2.931 Å), and is 6.3 Å thick, with its lowest 50% of atoms held and Ru and Si outermost. In rev-vdW-DF2 it had the lowest surface energy of 8 endings of 5 low-index faces that aren't polar, each in its smallest cell, at chemical potentials midway between those of the film's equilibria with its two neighbouring solids. In rev-vdW-DF2's tests of this slab with Cl, CO and an adatom, a finer k-mesh than the energies' moved an energy of adsorption by up to 0.03 eV (1.5%), a wider cell (where the site was the same) by 0.02 eV (1.1%), and more held layers by 0.04 eV (2.2%), where the percentages are of those energies' mean size. The film is taken to be this form of the crystal, though it may grow in another, or be amorphous.", "method": "Plane-wave PAW DFT. rev-vdW-DF2 made the structures and vibrations, from starts that learned potentials proposed, and r²SCAN+rVV10, optB88-vdW and RPBE are single points on those structures. optB88-vdW is close kin to rev-vdW-DF2, so their agreement shows little, and RPBE has no dispersion, so it binds large fragments too weakly. A star marks what is adsorbed. Each fragment is alone in its cell on a clean face, where a film that grows is crowded and rough. Energies are electronic, with no zero-point energy unless they say so. The slab is Ru32Si32, with its lowest 32 atoms held, in a cell of 0.97 nm² by 22.5 Å, with a dipole correction. Its k-mesh is 2×2 shifted for structures and 3×3 for energies, which are extrapolated from a Gaussian smearing of 0.2 eV. Each energy had a search for lower electronic states. rev-vdW-DF2's also tested for a magnet, and the other methods have spin only where it found one. Free molecules and solids were relaxed in rev-vdW-DF2 too, in cells and meshes of their own, and each method has one cutoff for them and the slab. Atoms count as bonded within 1.22 times the sum of their covalent radii plus 0.1 Å, and hollows of different stacking aren't told apart. Wavenumbers are with the slab held still, so by the reduced mass the stretch of a bond to one of its atoms is too low, by up to about half where that atom is much the lighter.", "search": "The learned potential PET-MAD relaxed 112 starts, which were made by docking it at random sites. It then tried 96 changes to the lowest. Another learned potential relaxed 144 more starts. DFT relaxed 5 of the proposed structures.", "known_errors": ["Against 9 binding energies of H, O and small molecules on Ru, Rh and Ir, derived from measurements, the mean absolute error was 0.33 eV (29% of the mean size) in rev-vdW-DF2, 0.49 (43%) in r²SCAN+rVV10, 0.33 (29%) in optB88-vdW and 0.29 (25%) in RPBE. In rev-vdW-DF2, all of them were too strong. RPBE's error is mostly that of NH₃ and two alkanes, which it binds too weakly or not at all. In rev-vdW-DF2, 7 differences between them of over 0.2 eV (0.61 on average) were 25% off, and 100% had the right sign. So rev-vdW-DF2 missed our pass mark (0.2 eV and 25%, with differences under 50% off and 85% right in sign). Trends between faces are barely tested. No measured case had a halogen, a precursor or a large ligand, or was on Mo or a compound.", "A random 75 early fragments were searched again, about three times as hard and from another seed. In rev-vdW-DF2 that found a state over 0.1 eV lower (3% of a mean formation energy) in 6 of them, by at most 0.8 eV. The larger ones among them had had about 50 to 65 starts on PET-MAD, where later ones have 112."], "adsorption_energy_eV": {"reaction": "CH3C(CH3)C(CH3)CH3(g) → CH3C(CH3)C(CH3)CH3*", "rev-vdW-DF2": -0.77, "r²SCAN+rVV10": -0.89, "optB88-vdW": -0.78, "RPBE": 0.79, "range": "1.68 eV, 208% of their mean size (0.12 eV without RPBE)", "signs": "differ, but only by RPBE's"}, "formation_energy_eV": {"reaction": "6 CH4(g) → CH3C(CH3)C(CH3)CH3* + 6 H2(g)", "rev-vdW-DF2": 3.71, "r²SCAN+rVV10": 4.16, "optB88-vdW": 3.68, "RPBE": 6.02, "range": "2.34 eV, 53% of their mean size (0.48 eV without RPBE)", "signs": "agree"}, "desorption": {"about": "Whole, by detailed balance with an ideal gas, assuming that every collision sticks with no barrier, on 15 sites a nm². It may react sooner. The adsorbate's atoms vibrate harmonically on a rigid slab, with imaginary modes and those under 50 cm⁻¹ raised to that, which understates the entropy of what is loosely bound.", "°C": [200, 300, 400], "rev-vdW-DF2_zero_point_change_on_adsorbing_eV": 0.04, "free_energy_of_adsorption_at_10_Pa_eV": {"rev-vdW-DF2": [0.7, 1.0, 1.29], "r²SCAN+rVV10": [0.57, 0.87, 1.17], "optB88-vdW": [0.68, 0.98, 1.28]}, "log10_rate_constant_per_s": {"rev-vdW-DF2": [11.4, 12.7, 13.5], "r²SCAN+rVV10": [10.0, 11.6, 12.6], "optB88-vdW": [11.2, 12.5, 13.4], "range": [1.4, 1.1, 0.9]}, "unbound_at_this_structure_or_too_weakly_bound_for_a_rate_in": ["RPBE"]}, "in_rev-vdW-DF2": {"bonded": "C to 1 Ru (×2)", "bonds_to_the_slab_Å": {"C5–Ru(s)": [2.44], "C10–Ru(s)": [2.44]}, "own_bonds_Å": {"C1–C5": 1.51, "C5–C6": 1.52, "C5–C10": 1.42, "C10–C11": 1.52, "C10–C15": 1.51}, "bader_charge_e": -0.07, "bader_charges_e": {"C1": 0.02, "C5": -0.08, "C6": 0.01, "C10": -0.08, "C11": 0.01, "C15": 0.02}, "work_function_eV": {"clean": 5.14, "with_it": 4.16}, "d_band_centre_of_the_bonded_atoms_when_clean_eV": -1.33, "largest_move_of_a_slab_atom_Å": 0.27, "wavenumbers_cm-1": "64 71 77 138 185 214 216 243 253 279 301 346 347 414 415 460 511 694 852 910 911 973 979 987 1026 1036 1113 1140 1216 1340 1344 1355 1362 1388 1406 1411 1415 1422 1426 1430 1448 1480 2878 2879 2888 2888 2928 2929 2961 2961 3001 3002 3027 3029", "poses_and_their_eV_above_it_on_the_structures_mesh": [["C to 1 Ru (×2)", 0.0], ["no bond to the slab", 0.12], ["no bond to the slab", 0.16]], "structure_Å": "C1 0.00 0.00 2.95; H2 0.53 0.92 2.68; H3 -0.04 -0.05 4.06; H4 -1.04 0.09 2.59; C5 0.66 -1.27 2.46; C6 -0.17 -2.48 2.86; H7 0.11 -3.42 2.34; H8 -1.24 -2.31 2.68; H9 -0.04 -2.66 3.95; C10 2.07 -1.37 2.46; C11 2.90 -0.16 2.86; H12 3.97 -0.33 2.68; H13 2.76 0.02 3.94; H14 2.61 0.77 2.34; C15 2.73 -2.64 2.95; H16 2.19 -3.56 2.68; H17 3.76 -2.74 2.59; H18 2.77 -2.60 4.06; Ru(s) 1.36 -1.32 0.12"}, "run_times": ["a search for a fragment's poses with the learned potential PET-MAD (82 atoms): 425 s on 16 vCPUs (AMD EPYC).", "relaxations with a learned potential, and not DFT (82 atoms): 14 s on one shared H100.", "rev-vdW-DF2 relaxation of a slab, 6 runs (64 to 82 atoms): 22 to 467 s each on 16 vCPUs (AMD EPYC, Intel Xeon).", "rev-vdW-DF2 single point on a slab, with a search for lower electronic states, 3 runs (64 to 82 atoms): 13 to 544 s each on 16 vCPUs (AMD EPYC, Intel Xeon).", "r²SCAN+rVV10 single point on a slab, with a search for lower electronic states, 2 runs (64 to 82 atoms): 57 to 317 s each on 16 vCPUs (AMD EPYC, Intel Xeon).", "optB88-vdW single point on a slab, with a search for lower electronic states, 2 runs (64 to 82 atoms): 25 to 104 s each on 16 vCPUs (AMD EPYC, Intel Xeon).", "RPBE single point on a slab, with a search for lower electronic states, 2 runs (64 to 82 atoms): 15 to 27 s each on 16 vCPUs (AMD EPYC).", "rev-vdW-DF2 force constants of an adsorbate by finite differences in the DFT code, 3 runs (82 atoms): 342 to 1,121 s each on 16 vCPUs (AMD EPYC, Intel Xeon)."]}